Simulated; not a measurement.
{"formula": "Ag2HgI4", "space_group": "P-42m", "property": "point defect", "of": {"defect": "I vacancy"}, "method": {"name": "r²SCAN+rVV10 supercell at one k-point, searched from several starting structures in PBEsol, corrected for its size, and set against HSE06's band edges", "program": "VASP 6.6.1, with our DFT code for the band edges and the permittivity, and pydefect 0.10.1 for the correction", "known_error": "Seven anion vacancies' levels were 0.6 eV from measured ones on average; formation energies were 0.5 eV off for Schottky and Frenkel pairs, nearly all in halides, and a like calculation of neutral oxygen vacancies was 0.8 eV off."}, "notes": ["Charges from +1 to −1 were calculated, in a supercell of 56 atoms whose images lie 12.7 Å apart. There, at one mean-value k-point, away from Γ, VASP relaxed seven defect structures with PBEsol, and then, with r²SCAN+rVV10, the best at each charge that the defect held. A relaxation stops, often at its first step in the second functional, once it is predicted to gain under 4 meV more in the first or 8 meV in the second, and that gain is counted. One that runs out of steps may have up to 50 meV left. The size correction (after Kumagai and Oba) uses a static permittivity of 8.7 to 9.2 by axis.", "Only the nearest neighbours are listed, so longer bonds may be left out.", "The remaining notes are on the crystal's structure and ground state.", "r²SCAN+rVV10 puts Cu's and Ag's filled d levels too high, so such a compound's gap is typically 1 to 2 eV too narrow, and can close.", "With spin–orbit coupling a gap in r²SCAN+rVV10 is usually too narrow, so it needn't be nearer the real one than the gap without."], "caution": "Some of these results are doubtful; see the notes after them.", "values": {"host_band_gap_eV": 2.03, "stable_charges": [1, -1], "transition_levels": [{"charges": "+1/-1", "above_valence_band_eV": 0.96, "below_conduction_band_eV": 1.07}], "formation_energy_with_fermi_level_at_valence_band_top_eV": {"+1": 0.15, "0": 2.01, "-1": 2.07}, "formation_energy_with_fermi_level_in_mid_gap_eV": 1.06, "growth_for_these_energies": {"chemical_potentials_from_elements_at_0_K_eV": {"I": -0.41}, "in_equilibrium_with": ["the phases into which the crystal would decompose, in its place", "solid HgI₂ from the Materials Project", "solid HgI from the Materials Project"]}}, "structure": {"cell": {"a": 6.369, "c": 6.322}, "sites": [["Ag", "2e", 0.5, 0, 0], ["Hg", "1b", 0.5, 0.5, 0.5], ["I", "4n", 0.2319, 0.2319, 0.2668]], "relaxed_in": "r²SCAN+rVV10", "starting_structure": "a calculated one from the Materials Project"}, "ground_state": {"method": "r²SCAN+rVV10", "program": "our DFT code", "energy_above_hull_meV_per_atom": 9, "magnetic_order": "none"}, "notes_on_the_results": {"notes": ["Aligned by the mean electrostatic potential, HSE06's valence-band top lies 0.41 eV below r²SCAN+rVV10's, and its conduction-band bottom 0.28 eV above r²SCAN+rVV10's, whose gap is 1.34 eV with the supercell's settings. These values leave out spin–orbit coupling, which narrows the ground state's gap by 0.22 eV. Unless it is said below, a deep level stays put while those edges move, so its depth changes by that edge's shift.", "The level (+1/−1) takes more than one electron at once (negative U), and there the charge 0 lies 0.90 eV higher.", "At a charge of +1, one Hg atom nearby moves 1.0 Å away from the site, and then has 3 I at 2.72 to 2.78 Å. At a charge of −1, one Hg atom nearby moves 1.3 Å towards the site, and then has 2 Ag at 2.75 Å and 3 I at 3.18 to 3.25 Å.", "By these energies the crystal can't form from I₂ at 1000 K and 1 bar (−1.06 eV for I), so, of the growths that its competing phases allow, the one that needs the least of that gas is taken, whether or not it is the best. These energies put the crystal 9 meV per atom above its competing phases of other formulas, which is within the functional's error, so it is taken as level with them, which narrows the chemical potentials' range or fixes them.", "Another form of this crystal is 4 meV per atom lower, so this one may be unstable to a distortion that this supercell can't hold."]}, "run_times": {"this_property": ["Our DFT code, r²SCAN single point, 2 runs (7 atoms): 8 s (36 k-points) and 16 s (150 k-points) on 4 vCPUs (AMD EPYC).", "Our DFT code, r²SCAN single point with band energies, 2 runs (7 atoms, 36 k-points): 8 s (bands at 3 k-points) and 19 s (bands at 46 k-points) on 4 vCPUs (AMD EPYC).", "Our DFT code, HSE06 single point with band energies (7 atoms, 54 k-points, bands at 2 k-points): 78 s on 16 vCPUs (Intel Xeon).", "Our DFT code, r²SCAN single point with band energies (7 atoms, 5×5×5 k-mesh, bands at 4 k-points): 14 s on 4 vCPUs (Intel Xeon).", "Our DFT code, r²SCAN DFPT Γ-point phonons, permittivity and Born charges with their ground state (7 atoms, 5×5×5 k-mesh, further k-points of its own for the field's response): 60 s on 16 vCPUs (Intel Xeon).", "pydefect, finite-size charge corrections, 6 runs: 1 to 2 s each on 4 vCPUs, summing to 9 s.", "Its runs, timed or not, include those on the perfect crystal, and any on an element, but not those behind its hull of competing phases."]}}